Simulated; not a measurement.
{"formula": "Ca3Ta2O8", "space_group": "I4_1/a", "property": "orbital make-up of the electronic states", "method": {"name": "r²SCAN, with Löwdin's projections of the states", "program": "our DFT code", "known_error": "In our tests on 61 crystals, our DFT code and VASP agreed within 0.05 eV on a centre and 1 point on a share nine times in ten, but another choice of orbitals often changes a share by 10 to 60% of itself, and typically moves a centre by 0.1 eV, or by 0.3 for an early metal's d and 0.7 for a metal's p."}, "notes": ["Our DFT code projects the states on free atoms' orbitals, made orthogonal by Löwdin's method, and our own script averages over energy, so counts and shares are approximate.", "A shell's centre is the mean energy of the middle 80% of its filled states, over all its element's atoms, and its marks are the means around their 10% and 90% points. Its count includes its share of the bonds, so a formally empty shell has one too.", "What a shell has below the lowest energy that is counted, as in the 2s bands of N, O and F, is left out, so its count can be short.", "Energies are from the valence-band top, and states are counted down to −12 eV. A shell may have gaps between its marks, so its centre is a mean and needn't be a level. Weight in a distant band can pull a mark far out, and the centre too.", "The shares of the highest filled and the lowest empty state are means over any states that are degenerate with them. Those within 0.3 eV can differ, since a flatter band nearby can outweigh that state.", "The rest of the states lies in shells that aren't named, such as most elements' outer s, or in no orbital, as between the atoms. Most metals' empty p shells aren't projected on, so their neighbours' counts and shares take in part of that weight.", "The empty d shell of Ca is projected on for the shares, and not for the counts.", "The d shell of Ca is wide enough to take in part of the neighbours' states, so its weight in the filled states can be too high.", "These states are calculated without spin–orbit coupling, which would split Ta 5d.", "The remaining notes are on the crystal's structure and ground state.", "In a wide-gap oxide of Ti, V, Nb, Ta, Mo or W, the gap in r²SCAN is typically 0 to 15% below the measured edge of absorption, by our tests."], "caution": "The crystal's structure or ground state is in some doubt; see the notes after the results.", "values": {"filled_shells": {"Ta 5d": {"electrons_per_atom": 2.4, "centre_eV": -3.11, "lower_mark_eV": -4.1, "upper_mark_eV": -1.7}, "O 2p": {"electrons_per_atom": 5.1, "centre_eV": -1.69, "lower_mark_eV": -3.7, "upper_mark_eV": -0.2}}, "shares_within_0.3_eV_of_the_valence_band_top_percent": {"O 2p": 95, "Ca 3d": 3, "Ta 5d": 1, "the rest": 2}, "shares_within_0.3_eV_of_the_conduction_band_bottom_percent": {"Ta 5d": 72, "O 2p": 16, "Ca 3d": 6, "the rest": 5}, "shares_of_the_highest_filled_state_percent": {"O 2p": 96, "Ca 3d": 2, "the rest": 2}, "shares_of_the_lowest_empty_state_percent": {"Ta 5d": 74, "O 2p": 12, "Ca 3d": 8, "the rest": 6}}, "structure": {"origin_choice": 2, "cell": {"a": 11.668, "c": 10.036}, "sites": [["Ca", "4a", 0, 0.25, 0.125], ["Ca", "4b", 0, 0.25, 0.625], ["Ca", "16f", 0.128, 0.0488, 0.4001], ["Ta", "16f", 0.0806, 0.0565, 0.8742], ["O", "16f", 0.0397, 0.4019, 0.0099], ["O", "16f", 0.0393, 0.4375, 0.7452], ["O", "16f", 0.0546, 0.3869, 0.4437], ["O", "16f", 0.187, 0.4616, 0.2295]], "relaxed_in": "r²SCAN", "starting_structure": "a calculated one from the Materials Project"}, "ground_state": {"method": "r²SCAN", "program": "our DFT code", "energy_above_hull_meV_per_atom": 25, "magnetic_order": "none"}, "notes_on_the_results": {"notes": ["The remaining notes are on the crystal's structure and ground state.", "Learned potentials relaxed some other structures of this formula and put them higher, and DFT didn't calculate them, so one may still be lower."]}, "run_times": {"this_property": ["Our DFT code, r²SCAN single point with density of states, 2 runs (52 atoms, 4×4×4 k-mesh, 8×8×8 k-mesh for the density of states): 4.8 to 4.9 min each on 16 vCPUs (AMD EPYC).", "Of these, the runs added for the analysis of the shells (methods run: r²SCAN) used 78 vCPU-minutes.", "Of these, the runs added for the analysis of the band edges (methods run: r²SCAN) used 78 vCPU-minutes.", "A calculation may also rest on runs that weren't added for it."]}}